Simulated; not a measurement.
{"formula": "Y3PdPtAgIn3", "space_group": "P-6", "property": "electric field gradients and quadrupole couplings", "method": {"name": "r²SCAN", "program": "our DFT code", "known_error": "These runs use's own PAW data, which differ from the ground state's."}, "notes": ["The gradients are for atoms at rest. Vzz is the tensor's principal value of largest size. A coupling is the size of eQVzz/h, for the isotope's tabulated quadrupole moment Q (Stone, IAEA, INDC(NDS)-0833, 2021).", "Spin–orbit coupling is left out, which can move the gradients at and beside Pt and In. In our tests it moved some heavy elements' by next to nothing, and Bi's in Bi₂Se₃ by over half.", "We haven't compared a gradient at Pt with measurement, so the known error doesn't cover it."], "caution": "Some of these results are doubtful; see the notes after them.", "structure": {"cell": {"a": 7.812, "c": 3.765}, "sites": [["Y", "3j", 0.0794, 0.3412, 0], ["Pd", "1b", 0, 0, 0.5], ["Pt", "1d", "1/3", "2/3", 0.5], ["Ag", "1e", "2/3", "1/3", 0], ["In", "3k", 0.3953, 0.327, 0.5]], "relaxed_in": "r²SCAN", "starting_structure": "a calculated one from the Open Quantum Materials Database"}, "values": {"sites": {"Y": {"Vzz_1e21_V_per_m2": 4.52, "asymmetry": 0.19}, "Pd": {"Vzz_1e21_V_per_m2": 17.0, "asymmetry": 0.0, "isotope": "105Pd", "quadrupole_coupling_size_MHz": 272, "highest_NQR_line_MHz": 81.5}, "Pt": {"Vzz_1e21_V_per_m2": 37.9, "asymmetry": 0.0, "Vzz_axis": "along c"}, "Ag": {"Vzz_1e21_V_per_m2": 5.47, "asymmetry": 0.0}, "In": {"Vzz_1e21_V_per_m2": -10.5, "asymmetry": 0.38, "isotope": "115In", "quadrupole_coupling_size_MHz": 196, "highest_NQR_line_MHz": 32.4}}}, "ground_state": {"method": "r²SCAN", "program": "our DFT code", "energy_above_hull_meV_per_atom": 0, "magnetic_order": "none"}, "notes_on_the_results": {"notes": ["By Löwdin's projections in our DFT code, Pt's d orbitals hold 9.01 electrons, and dxy + dx²−y² − (dxz + dyz)/2 − dz² is −0.01, with z along the axis of Vzz. These counts move charge from anions to cations, so they compare only between sites with like neighbours, and to about 0.03 electron. A positive imbalance makes Vzz more positive, but uneven p orbitals, which aren't counted, often outweigh it.", "The gradient at Pd and Pt is what is left of large parts that cancel. In our repeats of gradients over 0.3 × 10²¹ V/m² that passed our other checks, our DFT code's and VASP's sizes differed by over a quarter at 3 of 36 sites of Pd.", "At Y, Pd, Ag and In, a coarser mesh of k-points may change the gradient by up to a quarter, or by 0.04 × 10²¹ V/m² where it is small."]}, "run_times": {"this_property": ["Our DFT code, r²SCAN single point with electric field gradients (9 atoms, 2,376 k-points): 2.8 min on 4 vCPUs (Intel Xeon).", "Our DFT code, r²SCAN single point with electric field gradients on a coarser k-mesh as a check (9 atoms, 1,088 k-points): 40 s on 4 vCPUs (Intel Xeon).", "Our DFT code, r²SCAN single point (9 atoms, 637 k-points): 47 s on 4 vCPUs (AMD EPYC).", "Together these used 17 vCPU-minutes."]}}